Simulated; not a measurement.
{"formula": "TlPbSbBr6", "space_group": "P-31c", "property": "lattice thermal conductivity", "of": {"temperature_K": 300}, "method": {"name": "harmonic phonons by finite displacements in r²SCAN+rVV10", "program": "Our DFT code for the forces and phonopy 4.13 for the interpolation, with our own scripts for the force constants and sums", "known_error": "In our tests of r²SCAN, 11 of 136 crystals with a measured structure had an imaginary mode, and in 7 crystals whose lowest mode was at 20i to 73i cm⁻¹, VASP's lay within 9 cm⁻¹ of it."}, "notes": ["The vibrations are calculated without spin–orbit coupling, which can shift them with such heavy atoms.", "The remaining notes are on the crystal's structure and ground state.", "Without spin–orbit coupling, the gap in r²SCAN+rVV10 of a halide of Tl or Pb is typically about 10% too narrow.", "With spin–orbit coupling a gap in r²SCAN+rVV10 is usually too narrow, so it needn't be nearer the real one than the gap without."], "caution": "Some of these results are doubtful; see the notes after them.", "structure": {"cell": {"a": 7.51, "c": 13.662}, "sites": [["Tl", "2b", 0, 0, 0], ["Pb", "2c", "1/3", "2/3", 0.25], ["Sb", "2d", "2/3", "1/3", 0.25], ["Br", "12i", 0.0215, 0.3763, 0.6274]], "relaxed_in": "r²SCAN+rVV10", "starting_structure": "a calculated one from the Alexandria database"}, "values": {"conductivity_W_per_m_K": null}, "ground_state": {"method": "r²SCAN+rVV10", "program": "our DFT code", "energy_above_hull_meV_per_atom": 52, "magnetic_order": "none"}, "notes_on_the_results": {"notes": ["No conductivity was calculated, since the Boltzmann equation needs every phonon to be real.", "There are imaginary modes at 3 of the 4 wavevectors that were calculated. The lowest calculated mode is 20i cm⁻¹ at Γ. It has 75% of its kinetic energy on Br and 19% on Tl. Br moves furthest. So the crystal would probably distort at 0 K, unless zero-point motion prevents it. Heat can make such a structure stable, which harmonic phonons can't show."]}, "run_times": {"this_property": ["Our DFT code, r²SCAN+rVV10 single point, 48 runs: from 11 s (18 atoms, 4×4×4 k-mesh) to 3.2 min (36 atoms, 32 k-points) on 16 vCPUs, summing to 66 min.", "Our DFT code, r²SCAN DFPT permittivity and Born charges with their ground state (18 atoms, 32 k-points, further k-points of its own for the field's response): 48 s on 16 vCPUs (Intel Xeon).", "phonopy, phonon spectrum and thermal properties from given force constants (18 atoms): 4 s on 4 vCPUs (AMD EPYC).", "phonopy, phonon density of states from given force constants (18 atoms): 2 s on 4 vCPUs (AMD EPYC).", "Together these used 18 vCPU-hours."]}}